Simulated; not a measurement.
{"formula": "C14H18ClNO2", "space_group": "P-1", "property": "relaxed structure and formation energy", "method": {"name": "r²SCAN+rVV10", "program": "dft", "known_error": "On molecular and organic crystals with hydrogen in our tests, none with a Hubbard U, it put 14 formation energies 0.1 eV per atom below their measured enthalpies, and made volumes 5% too small, on average. Its competing phases and elements may have used any of our builds. Put on one zero, their energies agreed within 0.13 meV per atom in nine of ten, but about one magnetic run in fifty ended in another state."}, "notes": ["The hull is built from a list of measured and predicted phases of these elements, in the same method. Most of those were relaxed by a learned potential and then loosely by DFT, which in a few left the potential's cell as it was.", "The formation energy leaves out zero-point energy, which matters with so much hydrogen.", "The cohesive energy is relative to free atoms, and not to free molecules.", "An organic compound can lie far above the hull and still keep, since its bonds change only over high barriers.", "The groups are judged by their atoms' distances, and leave out bonds to metals.", "A label such as C1 counts that element's sites, in the structure's order.", "The formation energy is relative to graphite, H₂ molecules, O₂ molecules, N₂ molecules and Cl₂ molecules.", "Our list of phases has no other structure of this formula, so none was compared.", "In a crystal of molecules, the gap in r²SCAN+rVV10 was typically 35 to 45% narrower than by G₀W₀ in our tests."], "structure": {"cell": {"a": 5.271, "b": 9.919, "c": 13.544, "alpha": 68.54, "beta": 83.62, "gamma": 82.84}, "sites": [["C", "2i", 0.0269, 0.2174, 0.3616], ["C", "2i", 0.0184, 0.8281, 0.7307], ["C", "2i", 0.0228, 0.6938, 0.8339], ["C", "2i", 0.0406, 0.7291, 0.9323], ["C", "2i", 0.0506, 0.7894, 0.1172], ["C", "2i", 0.1556, 0.1527, 0.9456], ["C", "2i", 0.1588, 0.1837, 0.0375], ["C", "2i", 0.1318, 0.6378, 0.5349], ["C", "2i", 0.174, 0.5433, 0.7218], ["C", "2i", 0.221, 0.5753, 0.8194], ["C", "2i", 0.2461, 0.6747, 0.9966], ["C", "2i", 0.2524, 0.7038, 0.089], ["C", "2i", 0.2556, 0.9084, 0.7077], ["C", "2i", 0.4604, 0.108, 0.5868], ["H", "2i", 0.0504, 0.412, 0.4541], ["H", "2i", 0.0303, 0.1239, 0.4359], ["H", "2i", -0.0119, 0.4961, 0.7347], ["H", "2i", 0.1429, 0.0945, 0.2619], ["H", "2i", 0.1668, 0.3462, 0.158], ["H", "2i", 0.1244, 0.7357, 0.4636], ["H", "2i", 0.2177, 0.2603, 0.3456], ["H", "2i", 0.2093, 0.4757, 0.8895], ["H", "2i", 0.2873, 0.5607, 0.5225], ["H", "2i", 0.3108, 0.0852, 0.9224], ["H", "2i", 0.3212, 0.1409, 0.0862], ["H", "2i", 0.3217, 0.4622, 0.7089], ["H", "2i", 0.4068, 0.6099, 0.9742], ["H", "2i", 0.4143, 0.6096, 0.8104], ["H", "2i", 0.4126, 0.6611, 0.1385], ["H", "2i", 0.3605, 0.9578, 0.4185], ["H", "2i", 0.4273, 0.1913, 0.5095], ["H", "2i", 0.4685, 0.1562, 0.6469], ["O", "2i", 0.2481, 0.0199, 0.6138], ["O", "2i", 0.4298, 0.8824, 0.7649], ["N", "2i", 0.1742, 0.6739, 0.626], ["Cl", "2i", 0.0575, 0.8222, 0.2346]], "relaxed_in": "r²SCAN+rVV10", "before_relaxation": {"source": "a measured one from the Crystallography Open Database", "space_group": "P-1", "cell": {"a": 5.455, "b": 10.238, "c": 13.615, "alpha": 69.01, "beta": 84.09, "gamma": 83.24}, "sites": [["C", "2i", 0.012, 0.221, 0.3621], ["C", "2i", 0.0295, 0.8225, 0.7305], ["C", "2i", 0.0321, 0.6927, 0.8324], ["C", "2i", 0.0489, 0.7266, 0.9308], ["C", "2i", 0.0588, 0.7875, 0.1132], ["C", "2i", 0.1381, 0.1597, 0.9486], ["C", "2i", 0.1423, 0.191, 0.0389], ["C", "2i", 0.1456, 0.6405, 0.5339], ["C", "2i", 0.1788, 0.5478, 0.7205], ["C", "2i", 0.2221, 0.5781, 0.8182], ["C", "2i", 0.2451, 0.6762, 0.9949], ["C", "2i", 0.2512, 0.706, 0.0857], ["C", "2i", 0.2578, 0.9005, 0.7092], ["C", "2i", 0.448, 0.0997, 0.5936], ["H", "2i", 0.006, 0.402, 0.4574], ["H", "2i", 0.013, 0.138, 0.4289], ["H", "2i", 0.019, 0.504, 0.7301], ["H", "2i", 0.109, 0.1114, 0.2637], ["H", "2i", 0.128, 0.3388, 0.1619], ["H", "2i", 0.149, 0.727, 0.47], ["H", "2i", 0.178, 0.2572, 0.3494], ["H", "2i", 0.211, 0.492, 0.8802], ["H", "2i", 0.265, 0.573, 0.526], ["H", "2i", 0.272, 0.105, 0.93], ["H", "2i", 0.276, 0.1566, 0.0811], ["H", "2i", 0.299, 0.48, 0.71], ["H", "2i", 0.375, 0.619, 0.9777], ["H", "2i", 0.388, 0.6098, 0.8107], ["H", "2i", 0.388, 0.673, 0.1273], ["H", "2i", 0.388, 0.958, 0.413], ["H", "2i", 0.422, 0.168, 0.528], ["H", "2i", 0.456, 0.129, 0.649], ["O", "2i", 0.2433, 0.0134, 0.6204], ["O", "2i", 0.4311, 0.8712, 0.7627], ["N", "2i", 0.1828, 0.6745, 0.6262], ["Cl", "2i", 0.066, 0.8229, 0.2287]]}}, "values": {"formation_energy_eV_per_atom": -0.192, "energy_above_hull_meV_per_atom": 193, "cohesive_energy_eV_per_atom": 4.69, "band_gap_eV": 3.71, "gap_is_direct": false, "least_direct_gap_eV": 3.73, "density_g_per_cm3": 1.36, "volume_Å3_per_atom": 9.06, "magnetic_order": "none", "covalent_groups_of_non_metals_per_formula_unit": {"C14H18ClNO2": 1}, "dimensions_of_bonding": 0, "is_polar": false, "nearest_neighbours_Å": {"C–H": 1.08, "C–O": 1.21, "C–C": 1.39, "C–N": 1.45, "C–Cl": 1.74}, "neighbours": {"C1 and C9": "2 H at 1.09 to 1.11 Å (107 to 108° apart), 1 N at 1.46 Å and 1 C at 1.52 to 1.53 Å (N–C–C 111 to 112°)", "C2 and C3": "1 H at 1.09 to 1.10 Å and 3 C at 1.51 to 1.54 Å", "C4": "3 C (1 at 1.39, 1 at 1.40 and 1 at 1.51 Å)", "C5": "2 C at 1.39 Å (121° apart) and 1 Cl at 1.74 Å", "C6, C7, C11 and C12": "1 H at 1.08 to 1.09 Å and 2 C at 1.39 to 1.40 Å (C–C–C 119 to 121°)", "C8": "3 H (2 at 1.09 and 1 at 1.10 Å) and 1 N at 1.45 Å", "C10": "2 H at 1.09 Å (108° apart) and 2 C at 1.52 and 1.53 Å (C–C–C 111°)", "C13": "2 O at 1.21 and 1.35 Å (123° apart) and 1 C at 1.51 Å", "C14": "3 H at 1.09 Å and 1 O at 1.44 Å", "H1, H2, H3, H4, H5, H6, H7, H8, H9, H10, H11, H12, H13, H14, H15, H16, H17 and H18": "1 C at 1.08 to 1.11 Å", "O1": "2 C at 1.35 and 1.44 Å (115° apart)", "O2": "1 C at 1.21 Å", "N": "3 C (1 at 1.45 and 2 at 1.46 Å)", "Cl": "1 C at 1.74 Å"}, "lowest_mixture_of_other_formulas": [{"formula": "CH4", "space_group": "I-43m", "share_of_atoms": 0.347, "formation_energy_eV_per_atom": -0.258, "structure_is_from": "the Materials Project"}, {"formula": "C", "share_of_atoms": 0.319}, {"formula": "H2O", "space_group": "R-3", "share_of_atoms": 0.167, "formation_energy_eV_per_atom": -1.067, "structure_is_from": "the Materials Project"}, {"formula": "NH4Cl", "space_group": "P-43m", "share_of_atoms": 0.167, "formation_energy_eV_per_atom": -0.706, "structure_is_from": "the Materials Project"}], "energy_above_that_mixture_meV_per_atom": 193}, "measured": ["Measured at 298 K: a = 5.455 Å, b = 10.238 Å, c = 13.615 Å, α = 69.01°, β = 84.09° and γ = 83.24° (Acta Crystallographica E, 2006; COD 2211511). The relaxed volume is 7.3% smaller. In the measured cell, the relaxed fractional coordinates put every atom but H within 0.13 Å of its measured place, and every H within 0.32 Å. A measured place of H is often rough, above all where it was found with X-rays, which hardly see H and put it too near the atom that it is bonded to."], "notes_on_the_results": {"notes": ["DFT reaches this structure both by itself and after a learned potential has taken the relaxation's first steps. No distortion of lower symmetry was looked for, except any that an order of spins or orbitals brings, so the crystal may be unstable against one.", "Its volume ends 7% smaller than in the measured structure from which it began. The calculation leaves out thermal and zero-point expansion.", "The strongest bonds, judged by their lengths, form separate C₁₄H₁₈O₂NCl groups, and the shortest contact between those is H–H at 2.17 Å. Between atoms other than H it is C–O at 3.09 Å.", "No moments survive from a start with parallel spins.", "The band gap is indirect, from the zone-boundary point k = (0.5, 0, 0.5) to the zone-boundary point k = (0.5, 0.5, 0). The least direct gap lies at the zone-boundary point k = (0.5, 0.5, 0.5). Here k is in the reciprocal axes of the conventional cell."]}, "run_times": {"relaxation_and_ground_state": ["The learned potential PET-MAD, first guess at the structure, which DFT may not use (72 atoms): 60 s on 4 vCPUs (Intel Xeon).", "r²SCAN+rVV10 single point, 2 runs (72 atoms, 16 k-points, spin-polarised): 19 to 23 s each on 16 vCPUs (Intel Xeon).", "r²SCAN+rVV10 relaxation, 3 runs (72 atoms): from 36 s (12 k-points, 13 steps) to 89 s (16 k-points, 14 steps) on 16 vCPUs (Intel Xeon), summing to 2.7 min.", "r²SCAN+rVV10 single point with band energies, 2 runs (72 atoms, 24 k-points): 37 s (bands at 73 k-points) and 59 s (bands at 81 k-points) on 16 vCPUs (Intel Xeon).", "Together these used 84 vCPU-minutes."]}}